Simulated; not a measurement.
{"formula": "CaRhIrP2", "space_group": "C2/m", "property": "relaxed structure and formation energy", "method": {"name": "r²SCAN", "program": "our DFT code", "known_error": "On compounds other than oxides and halides in our tests, it missed measured formation enthalpies by 0.06 eV per atom and volumes by 1.6% on average. Its competing phases and elements may have used any of our builds. Put on one zero, their energies agreed within 0.13 meV per atom in nine of ten, but about one magnetic run in fifty ended in another state."}, "notes": ["DFT took every step of the relaxation. No distortion of lower symmetry was looked for, except any that an order of spins or orbitals brings, so the crystal may be unstable against one.", "The values with spin–orbit coupling rest on a further run, with no atom moved. All the others leave it out. In our tests on six compounds, our DFT code and VASP differed by 0.01 eV per atom on average in the coupling's effect on the formation energy.", "The hull is built from a list of measured and predicted phases of these elements, in the same method. Most of those were relaxed by a learned potential and then loosely by DFT, which in a few left the potential's cell as it was.", "In our tests the cohesive energies of 22 transition metals missed by 0.4 eV per atom on average, and a compound carries its elements' errors in proportion.", "The states at the Fermi level are averaged over about 0.1 eV.", "A label such as P1 counts that element's sites, in the structure's order.", "Our list of phases has no other structure of this formula, so none was compared."], "caution": "Some of these results are doubtful; see the notes after them.", "structure": {"cell": {"a": 11.622, "b": 3.97, "c": 8.927, "beta": 120.74}, "sites": [["Ca", "4i", 0.1921, 0, 0.1519], ["Rh", "4i", 0.0448, 0, 0.7274], ["Ir", "4i", 0.3487, 0, 0.5822], ["P", "4i", 0.1409, 0, 0.5557], ["P", "4i", 0.4506, 0, 0.143]], "relaxed_in": "r²SCAN", "before_relaxation": {"source": "a calculated one from the Alexandria database", "space_group": "C2/m", "cell": {"a": 11.646, "b": 4.006, "c": 8.886, "beta": 120.21}, "sites": [["Ca", "4i", 0.1952, 0, 0.1539], ["Rh", "4i", 0.044, 0, 0.7321], ["Ir", "4i", 0.3486, 0, 0.5834], ["P", "4i", 0.1393, 0, 0.5555], ["P", "4i", 0.4534, 0, 0.138]]}}, "values": {"formation_energy_eV_per_atom": -0.975, "energy_above_hull_meV_per_atom": 87, "cohesive_energy_eV_per_atom": 5.26, "band_gap_eV": 0.0, "states_at_fermi_level_per_eV_per_atom": 0.39, "unenhanced_sommerfeld_coefficient_mJ_per_K2_per_mol_of_atoms": 0.91, "density_g_per_cm3": 7.45, "volume_Å3_per_atom": 17.7, "magnetic_order": "none", "formation_energy_with_spin_orbit_eV_per_atom": -0.965, "band_gap_with_spin_orbit_eV": 0.0, "states_at_fermi_level_with_spin_orbit_per_eV_per_atom": 0.39, "dimensions_of_bonding": 3, "is_polar": false, "nearest_neighbours_Å": {"Rh–P": 2.28, "Ir–P": 2.3, "Ca–P": 3.03}, "neighbours": {"Ca": "7 P at 3.03 to 3.41 Å, 3 Rh (1 at 3.26 and 2 at 3.33 Å) and 3 Ir (1 at 3.30 and 2 at 3.31 Å) [1 more P at 3.94 Å]", "Rh": "4 P (2 at 2.28, 1 at 2.31 and 1 at 2.34 Å) and 2 Ir at 2.79 Å [RhP₄, with angles of 77, 108, 116 and 121°]", "Ir": "4 P (1 at 2.30 and 3 at 2.37 Å), 2 Rh at 2.79 Å and 2 Ir at 2.81 Å [IrP₄ tetrahedron, angles 105 to 122°]", "P1": "3 Ir (1 at 2.30 and 2 at 2.37 Å), 2 Rh at 2.31 and 2.34 Å and 2 Ca at 3.06 Å", "P2": "2 Rh at 2.28 Å, 1 Ir at 2.37 Å and 5 Ca (2 at 3.03, 1 at 3.05 and 2 at 3.41 Å)"}, "shortest_distances_of_other_pairs_Å": {"Rh–Rh": 3.64, "Ca–Ca": 3.86}, "lowest_mixture_of_other_formulas": [{"formula": "CaIr2P2", "space_group": "P3_221", "share_of_atoms": 0.5, "formation_energy_eV_per_atom": -1.026, "structure_is_from": "the Materials Project"}, {"formula": "CaRh2P2", "space_group": "P3_221", "share_of_atoms": 0.5, "formation_energy_eV_per_atom": -1.1, "structure_is_by_analogy": true}], "energy_above_that_mixture_meV_per_atom": 87}, "notes_on_the_results": {"notes": ["Through its 7 P, Ca shares faces with 3 Ca, edges with 4 Ca, 4 Rh and 3 Ir, and corners with 4 Ca, 6 Rh and 5 Ir. Through its 4 P, Rh shares edges with 4 Ca, 1 Rh and 2 Ir, and corners with 6 Ca, 2 Rh (Rh–P–Rh 121°) and 4 Ir. Through its 4 P, Ir shares edges with 3 Ca, 2 Rh and 2 Ir, and corners with 5 Ca, 4 Rh and 2 Ir (Ir–P–Ir 114°).", "Started from a learned potential's guess instead, DFT relaxes the crystal into another form, which isn't clearly lower.", "The formation energy is relative to fcc Ca, fcc Rh, fcc Ir and black P (measured enthalpies usually start from red P or else from white P, which lies higher).", "No lower state came from starting with parallel or opposed spins."]}, "run_times": {"relaxation_and_ground_state": ["The learned potential PET-MAD, first guess at the structure, which DFT may not use (10 atoms): 19 s on 4 vCPUs (AMD EPYC).", "Our DFT code, r²SCAN single point, 8 runs (10 atoms): from 18 s (240 k-points, light settings) to 34 s (200 k-points, light settings) on 4 vCPUs (Intel Xeon), summing to 3.0 min.", "Our DFT code, r²SCAN single point, 18 runs: from 6 s (10 atoms, 200 k-points, spin-polarised, light settings) to 58 s (20 atoms, 120 k-points, spin-polarised, light settings) on 16 vCPUs, summing to 7.1 min.", "Our DFT code, r²SCAN relaxation, 3 runs (10 atoms): from 12 s (108 k-points, 5 steps) to 21 s (240 k-points, 5 steps) on 16 vCPUs (Intel Xeon), summing to 51 s.", "Our DFT code, r²SCAN single point with band energies (10 atoms, 288 k-points, bands at 346 k-points): 18 s on 16 vCPUs (Intel Xeon).", "Our DFT code, r²SCAN single point with density of states (10 atoms, 108 k-points, 864-point k-mesh for the density of states): 11 s on 16 vCPUs (Intel Xeon).", "Our DFT code, r²SCAN+SOC single point with density of states (10 atoms, 108 k-points, 864-point k-mesh for the density of states): 57 s on 16 vCPUs (Intel Xeon).", "Together these used 2.7 vCPU-hours."]}}